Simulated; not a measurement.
{"material": "amorphous Ti₀.₆B₀.₄O₁.₃₁N₀.₃₃ on GaN", "family": "amorphous insulators on GaN and silicon carbide", "design": {"channel": "GaN", "host": "Ti", "guest": "B", "share": 0.4, "nitrogen": 0.2}, "what": "one periodic stack of amorphous Ti₀.₆B₀.₄O₁.₃₁N₀.₃₃ and GaN(0001), with two interfaces", "formula": "Ga120Ti28B19H18N137O68", "method": "Quenched from the melt with the learned potential PET-MAD, and partly relaxed in r²SCAN with the channel's inner planes held. The barriers use this stack's line-up, HSE06 edges for the channel, and dielectric-dependent PBE0 edges for the vibrating glass. The channel is two mirrored halves, whose backs are capped with hydrogen and face each other across a gap.", "check_against_measurements": {"summary": "Barriers for holes were compared with 18 photoemission values from three groups, mostly of simple oxides on GaN. A change of insulator within one group's values was 0.63 eV off, against 1.03 eV for predicting no change, but among the metal oxides alone it was hardly better than predicting no change. Barriers for electrons failed the same check (1.6 eV off, no better than no change), and oxynitrides, the interface's own dipole and the other properties are unchecked.", "properties": {"barrier for holes": {"bar": "missed, with an error in a change of 0.63 eV, where 0.5 was allowed and predicting no change gives 1.03", "least_change_taken_as_resolved": "0.65 eV"}}, "failed": {"barrier for electrons": "an error in a change of 1.63 eV, against a bar of 0.50 and 1.60 for predicting no change"}}, "known_limit": "Against 12 measured cases on GaN and SiC, ten of this method's conduction edges were within about 0.8 eV, as often high as low. MgO's was about 3 eV too low, and that of an oxide of Al and Ti 1.5 eV too high. So a change in the barrier for electrons between insulators was no better than predicting none.", "caveats": ["By our own rule, a cell is partly crystallised if its cations' strongest Bragg peak is over half a perfect crystal's. Glassy ones have 0.15 to 0.4 of it, and some lie between.", "The hybrid's gaps of these glasses can miss those of real films by about 2 eV either way. Silica's is 9.9 eV against a measured 8.9 (Afanas'ev and Stesmans, 2000), and MgO's barriers on GaN are 2.3 eV for holes and 0.1 for electrons, against a measured 1.2 and 2.8 (Supardan and colleagues, 2019)."], "against_photoemission": "This very pair wasn't compared. In the check's TiO₂ on GaN, the insulator's conduction edge over the channel's valence edge is 0.53 eV above one group's measured value, and the barrier for holes is 0.34 eV above one group's measured value. Nitrogen moves the valence edge, and this design may miss by another amount.", "quench_ps": 14.1, "partly_crystallised": false, "strongest_bragg_peak_of_the_cations": 0.222, "barriers_ev": {"electrons": 1.179, "holes": -0.007}, "r2scan_gap_at_one_k_point_ev": 1.655, "largest_force_left_ev_angstrom": 0.046, "structure_from_learned_potential": {"lattice_angstrom": [[9.567, 5.524, 0.0], [-9.567, 5.524, 0.0], [0.0, 0.0, 48.207]], "sites_fractional": [["Ga", 0.9987, 0.4998, 0.5811], ["Ga", 0.1735, 0.8358, 0.5829], ["Ga", 0.0067, 0.0046, 0.5809], ["Ga", 0.1709, 0.3403, 0.5819], ["Ga", 0.3336, 0.6722, 0.582], ["Ga", 0.3361, 0.176, 0.5823], ["Ga", 0.5042, 0.5081, 0.5815], ["Ga", 0.6694, 0.8339, 0.5803], ["Ga", 0.506, 0.0063, 0.5819], ["Ga", 0.6639, 0.3308, 0.5791], ["Ga", 0.8419, 0.679, 0.5799], ["Ga", 0.8338, 0.1635, 0.5841], ["N", 0.1665, 0.6681, 0.568], ["N", 0.3384, 0.0079, 0.5703], ["N", 0.1685, 0.1738, 0.5683], ["N", 0.3373, 0.5066, 0.5686], ["N", 0.5001, 0.8343, 0.5684], ["N", 0.5003, 0.3413, 0.5681], ["N", 0.6702, 0.6686, 0.5676], ["N", 0.8367, 0.0009, 0.5685], ["N", 0.6732, 0.1667, 0.5676], ["N", 0.833, 0.5036, 0.57], ["N", 0.0126, 0.8402, 0.5676], ["N", 0.9982, 0.3306, 0.5693], ["Ga", 0.167, 0.6673, 0.528], ["Ga", 0.3339, 0.0011, 0.5288], ["Ga", 0.1668, 0.1678, 0.528], ["Ga", 0.3338, 0.501, 0.5281], ["Ga", 0.4995, 0.833, 0.5281], ["Ga", 0.4991, 0.3344, 0.5278], ["Ga", 0.6665, 0.6666, 0.5275], ["Ga", 0.8339, 0.0008, 0.5282], ["Ga", 0.668, 0.1655, 0.5278], ["Ga", 0.8337, 0.5006, 0.5282], ["Ga", 0.0026, 0.8348, 0.5277], ["Ga", 0.9992, 0.3317, 0.5286], ["N", 0.0, 0.5, 0.5149], ["N", 0.1667, 0.8333, 0.5149], ["N", 0.0, 0.0, 0.5149], ["N", 0.1667, 0.3333, 0.5149], ["N", 0.3333, 0.6667, 0.5149], ["N", 0.3333, 0.1667, 0.5149], ["N", 0.5, 0.5, 0.5149], ["N", 0.6667, 0.8333, 0.5149], ["N", 0.5, 0.0, 0.5149], ["N", 0.6667, 0.3333, 0.5149], ["N", 0.8333, 0.6667, 0.5149], ["N", 0.8333, 0.1667, 0.5149], ["Ga", 0.0, 0.5, 0.4743], ["Ga", 0.1667, 0.8333, 0.4743], ["Ga", 0.0, 0.0, 0.4743], ["Ga", 0.1667, 0.3333, 0.4743], ["Ga", 0.3333, 0.6667, 0.4743], ["Ga", 0.3333, 0.1667, 0.4743], ["Ga", 0.5, 0.5, 0.4743], ["Ga", 0.6667, 0.8333, 0.4743], ["Ga", 0.5, 0.0, 0.4743], ["Ga", 0.6667, 0.3333, 0.4743], ["Ga", 0.8333, 0.6667, 0.4743], ["Ga", 0.8333, 0.1667, 0.4743], ["N", 0.1667, 0.6667, 0.461], ["N", 0.3333, 1.0, 0.461], ["N", 0.1667, 0.1667, 0.461], ["N", 0.3333, 0.5, 0.461], ["N", 0.5, 0.8333, 0.461], ["N", 0.5, 0.3333, 0.461], ["N", 0.6667, 0.6667, 0.461], ["N", 0.8333, 1.0, 0.461], ["N", 0.6667, 0.1667, 0.461], ["N", 0.8333, 0.5, 0.461], ["N", 0.0, 0.8333, 0.461], ["N", 1.0, 0.3333, 0.461], ["Ga", 0.1667, 0.6667, 0.4204], ["Ga", 0.3333, 1.0, 0.4204], ["Ga", 0.1667, 0.1667, 0.4204], ["Ga", 0.3333, 0.5, 0.4204], ["Ga", 0.5, 0.8333, 0.4204], ["Ga", 0.5, 0.3333, 0.4204], ["Ga", 0.6667, 0.6667, 0.4204], ["Ga", 0.8333, 1.0, 0.4204], ["Ga", 0.6667, 0.1667, 0.4204], ["Ga", 0.8333, 0.5, 0.4204], ["Ga", 0.0, 0.8333, 0.4204], ["Ga", 1.0, 0.3333, 0.4204], ["N", 0.0, 0.5, 0.4071], ["N", 0.1667, 0.8333, 0.4071], ["N", 0.0, 0.0, 0.4071], ["N", 0.1667, 0.3333, 0.4071], ["N", 0.3333, 0.6667, 0.4071], ["N", 0.3333, 0.1667, 0.4071], ["N", 0.5, 0.5, 0.4071], ["N", 0.6667, 0.8333, 0.4071], ["N", 0.5, 0.0, 0.4071], ["N", 0.6667, 0.3333, 0.4071], ["N", 0.8333, 0.6667, 0.4071], ["N", 0.8333, 0.1667, 0.4071], ["Ga", 0.0, 0.5, 0.3665], ["Ga", 0.1667, 0.8333, 0.3665], ["Ga", 0.0, 0.0, 0.3665], ["Ga", 0.1667, 0.3333, 0.3665], ["Ga", 0.3333, 0.6667, 0.3665], ["Ga", 0.3333, 0.1667, 0.3665], ["Ga", 0.5, 0.5, 0.3665], ["Ga", 0.6667, 0.8333, 0.3665], ["Ga", 0.5, 0.0, 0.3665], ["Ga", 0.6667, 0.3333, 0.3665], ["Ga", 0.8333, 0.6667, 0.3665], ["Ga", 0.8333, 0.1667, 0.3665], ["N", 0.1667, 0.6667, 0.3532], ["N", 0.3333, 1.0, 0.3532], ["N", 0.1667, 0.1667, 0.3532], ["N", 0.3333, 0.5, 0.3532], ["N", 0.5, 0.8333, 0.3532], ["N", 0.5, 0.3333, 0.3532], ["N", 0.6667, 0.6667, 0.3532], ["N", 0.8333, 1.0, 0.3532], ["N", 0.6667, 0.1667, 0.3532], ["N", 0.8333, 0.5, 0.3532], ["N", 0.0, 0.8333, 0.3532], ["N", 1.0, 0.3333, 0.3532], ["H", 0.3333, 1.0, 0.3321], ["H", 0.1667, 0.1667, 0.3321], ["H", 0.3333, 0.5, 0.3321], ["H", 0.5, 0.8333, 0.3321], ["H", 0.6667, 0.6667, 0.3321], ["H", 0.6667, 0.1667, 0.3321], ["H", 0.8333, 0.5, 0.3321], ["H", 0.0, 0.8333, 0.3321], ["H", 1.0, 0.3333, 0.3321], ["Ga", 0.9952, 0.4972, 0.0006], ["Ga", 0.1609, 0.8292, 0.9998], ["Ga", 0.997, 0.9934, 0.9993], ["Ga", 0.1646, 0.3341, 0.9999], ["Ga", 0.3288, 0.6645, 0.0022], ["Ga", 0.3321, 0.1648, 0.0067], ["Ga", 0.4996, 0.5001, 0.9971], ["Ga", 0.6625, 0.8314, 0.9993], ["Ga", 0.4947, 0.997, 0.0001], ["Ga", 0.6692, 0.3297, 0.0], ["Ga", 0.8315, 0.6631, 0.0013], ["Ga", 0.8299, 0.1625, 0.0005], ["N", 0.1615, 0.663, 0.0142], ["N", 0.3285, 0.9968, 0.0141], ["N", 0.1638, 0.1652, 0.0125], ["N", 0.3323, 0.497, 0.0129], ["N", 0.4967, 0.831, 0.0139], ["N", 0.5009, 0.3333, 0.0118], ["N", 0.6646, 0.6656, 0.0126], ["N", 0.832, 0.9961, 0.0127], ["N", 0.6633, 0.1607, 0.0137], ["N", 0.8303, 0.4964, 0.0144], ["N", 0.998, 0.8324, 0.0139], ["N", 0.9964, 0.3297, 0.0134], ["Ga", 0.1658, 0.666, 0.0542], ["Ga", 0.3329, 0.9977, 0.0548], ["Ga", 0.1644, 0.1664, 0.0543], ["Ga", 0.3337, 0.4996, 0.0536], ["Ga", 0.5002, 0.8332, 0.0541], ["Ga", 0.5024, 0.3359, 0.054], ["Ga", 0.6665, 0.667, 0.0533], ["Ga", 0.8328, 0.9991, 0.0535], ["Ga", 0.6665, 0.1658, 0.054], ["Ga", 0.8336, 0.4998, 0.0543], ["Ga", 1.0, 0.8334, 0.054], ["Ga", 0.9993, 0.3331, 0.0539], ["N", 0.0, 0.5, 0.0672], ["N", 0.1667, 0.8333, 0.0672], ["N", 0.0, 0.0, 0.0672], ["N", 0.1667, 0.3333, 0.0672], ["N", 0.3333, 0.6667, 0.0672], ["N", 0.3333, 0.1667, 0.0672], ["N", 0.5, 0.5, 0.0672], ["N", 0.6667, 0.8333, 0.0672], ["N", 0.5, 0.0, 0.0672], ["N", 0.6667, 0.3333, 0.0672], ["N", 0.8333, 0.6667, 0.0672], ["N", 0.8333, 0.1667, 0.0672], ["Ga", 0.0, 0.5, 0.1077], ["Ga", 0.1667, 0.8333, 0.1077], ["Ga", 0.0, 0.0, 0.1077], ["Ga", 0.1667, 0.3333, 0.1077], ["Ga", 0.3333, 0.6667, 0.1077], ["Ga", 0.3333, 0.1667, 0.1077], ["Ga", 0.5, 0.5, 0.1077], ["Ga", 0.6667, 0.8333, 0.1077], ["Ga", 0.5, 0.0, 0.1077], ["Ga", 0.6667, 0.3333, 0.1077], ["Ga", 0.8333, 0.6667, 0.1077], ["Ga", 0.8333, 0.1667, 0.1077], ["N", 0.1667, 0.6667, 0.121], ["N", 0.3333, 1.0, 0.121], ["N", 0.1667, 0.1667, 0.121], ["N", 0.3333, 0.5, 0.121], ["N", 0.5, 0.8333, 0.121], ["N", 0.5, 0.3333, 0.121], ["N", 0.6667, 0.6667, 0.121], ["N", 0.8333, 1.0, 0.121], ["N", 0.6667, 0.1667, 0.121], ["N", 0.8333, 0.5, 0.121], ["N", 0.0, 0.8333, 0.121], ["N", 1.0, 0.3333, 0.121], ["Ga", 0.1667, 0.6667, 0.1616], ["Ga", 0.3333, 1.0, 0.1616], ["Ga", 0.1667, 0.1667, 0.1616], ["Ga", 0.3333, 0.5, 0.1616], ["Ga", 0.5, 0.8333, 0.1616], ["Ga", 0.5, 0.3333, 0.1616], ["Ga", 0.6667, 0.6667, 0.1616], ["Ga", 0.8333, 1.0, 0.1616], ["Ga", 0.6667, 0.1667, 0.1616], ["Ga", 0.8333, 0.5, 0.1616], ["Ga", 0.0, 0.8333, 0.1616], ["Ga", 1.0, 0.3333, 0.1616], ["N", 0.0, 0.5, 0.1749], ["N", 0.1667, 0.8333, 0.1749], ["N", 0.0, 0.0, 0.1749], ["N", 0.1667, 0.3333, 0.1749], ["N", 0.3333, 0.6667, 0.1749], ["N", 0.3333, 0.1667, 0.1749], ["N", 0.5, 0.5, 0.1749], ["N", 0.6667, 0.8333, 0.1749], ["N", 0.5, 0.0, 0.1749], ["N", 0.6667, 0.3333, 0.1749], ["N", 0.8333, 0.6667, 0.1749], ["N", 0.8333, 0.1667, 0.1749], ["Ga", 0.0, 0.5, 0.2155], ["Ga", 0.1667, 0.8333, 0.2155], ["Ga", 0.0, 0.0, 0.2155], ["Ga", 0.1667, 0.3333, 0.2155], ["Ga", 0.3333, 0.6667, 0.2155], ["Ga", 0.3333, 0.1667, 0.2155], ["Ga", 0.5, 0.5, 0.2155], ["Ga", 0.6667, 0.8333, 0.2155], ["Ga", 0.5, 0.0, 0.2155], ["Ga", 0.6667, 0.3333, 0.2155], ["Ga", 0.8333, 0.6667, 0.2155], ["Ga", 0.8333, 0.1667, 0.2155], ["N", 0.1667, 0.6667, 0.2288], ["N", 0.3333, 1.0, 0.2288], ["N", 0.1667, 0.1667, 0.2288], ["N", 0.3333, 0.5, 0.2288], ["N", 0.5, 0.8333, 0.2288], ["N", 0.5, 0.3333, 0.2288], ["N", 0.6667, 0.6667, 0.2288], ["N", 0.8333, 1.0, 0.2288], ["N", 0.6667, 0.1667, 0.2288], ["N", 0.8333, 0.5, 0.2288], ["N", 0.0, 0.8333, 0.2288], ["N", 1.0, 0.3333, 0.2288], ["H", 0.3333, 1.0, 0.2499], ["H", 0.1667, 0.1667, 0.2499], ["H", 0.3333, 0.5, 0.2499], ["H", 0.5, 0.8333, 0.2499], ["H", 0.6667, 0.6667, 0.2499], ["H", 0.6667, 0.1667, 0.2499], ["H", 0.8333, 0.5, 0.2499], ["H", 0.0, 0.8333, 0.2499], ["H", 1.0, 0.3333, 0.2499], ["O", 0.486, 0.838, 0.9215], ["O", 0.8591, 0.8564, 0.656], ["O", 0.8545, 0.6626, 0.7912], ["O", 0.6449, 0.5978, 0.6806], ["Ti", 0.1984, 0.2894, 0.7552], ["O", 0.1944, 0.4126, 0.6193], ["B", 0.6007, 0.2905, 0.6377], ["O", 0.0386, 0.6883, 0.7464], ["N", 0.8373, 0.4867, 0.7038], ["O", 0.7049, 0.3213, 0.9636], ["B", 0.068, 0.4242, 0.7698], ["O", 0.5477, 0.2904, 0.7037], ["Ti", 0.6389, 0.9508, 0.6387], ["O", 0.1953, 0.0962, 0.6754], ["Ti", 0.9939, 0.1895, 0.9411], ["O", 0.6404, 0.8439, 0.961], ["O", 0.0128, 0.0015, 0.619], ["O", 0.3256, 0.7578, 0.8708], ["Ti", 0.3077, 0.8157, 0.944], ["B", 0.4177, 0.503, 0.7988], ["O", 0.1534, 0.6585, 0.9212], ["O", 0.3618, 0.7615, 0.7704], ["N", 0.8146, 0.1247, 0.6242], ["N", 0.2842, 0.6531, 0.624], ["N", 0.1596, 0.8115, 0.9614], ["O", 0.6984, 0.1553, 0.9171], ["O", 0.3159, 0.6635, 0.963], ["O", 0.118, 0.4385, 0.873], ["B", 0.9959, 0.3406, 0.886], ["N", 0.4713, 0.9818, 0.9614], ["Ti", 0.8159, 0.2556, 0.7702], ["O", 0.1437, 0.3309, 0.9612], ["B", 0.1548, 0.5137, 0.6215], ["N", 0.2499, 0.987, 0.7877], ["O", 0.8706, 0.0097, 0.7068], ["Ti", 0.5807, 0.3528, 0.7431], ["O", 0.4508, 0.5855, 0.8692], ["O", 0.514, 0.5546, 0.6206], ["O", 0.3112, 0.5465, 0.9171], ["O", 0.8324, 0.1476, 0.961], ["N", 0.3322, 0.3693, 0.7859], ["B", 0.9134, 0.1657, 0.6435], ["O", 0.1097, 0.1088, 0.7745], ["O", 0.301, 0.2142, 0.6179], ["O", 0.8726, 0.7996, 0.7233], ["O", 0.4074, 0.1001, 0.6591], ["O", 0.5169, 0.7395, 0.6606], ["Ti", 0.7081, 0.6801, 0.6462], ["N", 0.1987, 0.3299, 0.714], ["B", 0.3115, 0.6274, 0.7787], ["B", 0.2634, 0.7687, 0.6352], ["B", 0.4039, 0.3022, 0.7743], ["O", 0.3024, 0.8077, 0.6627], ["O", 0.1534, 0.7125, 0.8049], ["B", 0.9191, 0.8789, 0.63], ["O", 0.2096, 0.5113, 0.7636], ["O", 0.6519, 0.5573, 0.8713], ["Ti", 0.0903, 0.1589, 0.6947], ["N", 0.7391, 0.3338, 0.7459], ["B", 0.9335, 0.9379, 0.7189], ["O", 0.8752, 0.2551, 0.8735], ["Ti", 0.8225, 0.343, 0.9365], ["Ti", 0.9517, 0.6868, 0.7154], ["Ti", 0.6898, 0.6421, 0.7796], ["B", 0.635, 0.0764, 0.814], ["Ti", 0.6708, 0.1485, 0.8753], ["O", 0.8601, 0.6563, 0.9643], ["N", 0.9675, 0.4501, 0.7813], ["B", 0.5622, 0.5927, 0.8833], ["O", 0.3191, 0.5846, 0.6968], ["Ti", 0.3197, 0.8811, 0.8022], ["O", 0.9954, 0.4836, 0.9619], ["B", 0.7837, 0.3508, 0.7171], ["Ti", 0.34, 0.2427, 0.6528], ["Ti", 0.5529, 0.1432, 0.6845], ["Ti", 0.5754, 0.8835, 0.7639], ["Ti", 0.7146, 0.0283, 0.7153], ["O", 0.2021, 0.8289, 0.621], ["N", 0.5501, 0.8472, 0.7228], ["O", 0.0085, 0.0153, 0.9608], ["O", 0.7781, 0.5578, 0.6459], ["Ti", 0.2939, 0.5878, 0.8803], ["O", 0.5529, 0.3944, 0.9225], ["O", 0.6653, 0.7933, 0.7743], ["O", 0.6569, 0.0627, 0.8408], ["N", 0.7252, 0.0633, 0.7527], ["Ti", 0.2568, 0.9433, 0.6799], ["O", 0.8567, 0.7532, 0.615], ["B", 0.9929, 0.9631, 0.9333], ["O", 0.6801, 0.2762, 0.6581], ["O", 0.5336, 0.3592, 0.6483], ["Ti", 0.9834, 0.6858, 0.9385], ["N", 0.3185, 0.4018, 0.6679], ["O", 0.5164, 0.9649, 0.619], ["O", 0.9862, 0.0593, 0.9158], ["O", 0.3887, 0.9786, 0.7045], ["O", 0.0185, 0.2855, 0.7616], ["O", 0.5346, 0.968, 0.7974], ["O", 0.5902, 0.246, 0.6121], ["O", 0.4816, 0.0018, 0.8805], ["Ti", 0.4378, 0.781, 0.6916], ["Ti", 0.6936, 0.4637, 0.6774], ["B", 0.5498, 0.5076, 0.9327], ["O", 0.7183, 0.2027, 0.8011], ["Ti", 0.1467, 0.5024, 0.9376], ["N", 0.5815, 0.625, 0.9131], ["O", 0.7495, 0.221, 0.7044], ["O", 0.9955, 0.1975, 0.664], ["O", 0.0859, 0.7993, 0.6913], ["O", 0.5544, 0.5485, 0.8051], ["Ti", 0.613, 0.9899, 0.9409], ["B", 0.1769, 0.0452, 0.7807], ["B", 0.3899, 0.8987, 0.8636], ["O", 0.9882, 0.8456, 0.9242], ["O", 0.3728, 0.5997, 0.8007], ["O", 0.5236, 0.3039, 0.7803], ["O", 0.6048, 0.9948, 0.6767], ["O", 0.637, 0.5364, 0.7476], ["N", 0.5036, 0.5305, 0.9593], ["N", 0.0051, 0.3367, 0.9175], ["B", 0.2812, 0.4426, 0.694], ["O", 0.0256, 0.4931, 0.6189], ["O", 0.645, 0.2946, 0.8726], ["Ti", 0.4955, 0.6786, 0.9397], ["O", 0.3552, 0.2545, 0.7472], ["Ti", 0.6842, 0.443, 0.8943], ["N", 0.8467, 0.4984, 0.9162], ["Ti", 0.387, 0.5594, 0.6435], ["Ti", 0.0015, 0.6341, 0.7831], ["O", 0.073, 0.0326, 0.7222], ["O", 0.3517, 0.9274, 0.8384], ["O", 0.6698, 0.8279, 0.6187]]}, "structure_after_r2scan": {"lattice_angstrom": [[9.567, 5.524, 0.0], [-9.567, 5.524, 0.0], [0.0, 0.0, 48.207]], "sites_fractional": [["Ga", 0.9975, 0.4991, 0.5815], ["Ga", 0.1725, 0.8332, 0.583], ["Ga", 0.0033, 0.0017, 0.5816], ["Ga", 0.1693, 0.3386, 0.5826], ["Ga", 0.3334, 0.6696, 0.5826], ["Ga", 0.3325, 0.1707, 0.5817], ["Ga", 0.5037, 0.508, 0.5839], ["Ga", 0.6686, 0.8337, 0.5794], ["Ga", 0.5041, 0.0015, 0.5816], ["Ga", 0.6671, 0.3336, 0.5792], ["Ga", 0.8397, 0.6767, 0.5804], ["Ga", 0.8322, 0.1634, 0.5848], ["N", 0.1669, 0.6662, 0.5682], ["N", 0.3372, 0.0047, 0.5697], ["N", 0.1662, 0.1719, 0.5688], ["N", 0.3373, 0.5044, 0.5694], ["N", 0.4981, 0.8318, 0.5681], ["N", 0.5004, 0.3394, 0.5694], ["N", 0.6677, 0.6659, 0.5678], ["N", 0.8363, 0.0016, 0.5682], ["N", 0.67, 0.1655, 0.5681], ["N", 0.8354, 0.5058, 0.5689], ["N", 0.0107, 0.8384, 0.5681], ["N", 0.9978, 0.3301, 0.5695], ["Ga", 0.167, 0.6669, 0.5282], ["Ga", 0.3337, 0.0004, 0.5287], ["Ga", 0.166, 0.1676, 0.5283], ["Ga", 0.3342, 0.5009, 0.5287], ["Ga", 0.4989, 0.8326, 0.5279], ["Ga", 0.4996, 0.3348, 0.5285], ["Ga", 0.6661, 0.6658, 0.5278], ["Ga", 0.8343, 0.0013, 0.5283], ["Ga", 0.6677, 0.1654, 0.5281], ["Ga", 0.8346, 0.5015, 0.5281], ["Ga", 0.0023, 0.8345, 0.5281], ["Ga", 0.9991, 0.3317, 0.5289], ["N", 0.0, 0.5, 0.5149], ["N", 0.1667, 0.8333, 0.5149], ["N", 0.0, 0.0, 0.5149], ["N", 0.1667, 0.3333, 0.5149], ["N", 0.3333, 0.6667, 0.5149], ["N", 0.3333, 0.1667, 0.5149], ["N", 0.5, 0.5, 0.5149], ["N", 0.6667, 0.8333, 0.5149], ["N", 0.5, 0.0, 0.5149], ["N", 0.6667, 0.3333, 0.5149], ["N", 0.8333, 0.6667, 0.5149], ["N", 0.8333, 0.1667, 0.5149], ["Ga", 0.0, 0.5, 0.4743], ["Ga", 0.1667, 0.8333, 0.4743], ["Ga", 0.0, 0.0, 0.4743], ["Ga", 0.1667, 0.3333, 0.4743], ["Ga", 0.3333, 0.6667, 0.4743], ["Ga", 0.3333, 0.1667, 0.4743], ["Ga", 0.5, 0.5, 0.4743], ["Ga", 0.6667, 0.8333, 0.4743], ["Ga", 0.5, 0.0, 0.4743], ["Ga", 0.6667, 0.3333, 0.4743], ["Ga", 0.8333, 0.6667, 0.4743], ["Ga", 0.8333, 0.1667, 0.4743], ["N", 0.1667, 0.6667, 0.461], ["N", 0.3333, 1.0, 0.461], ["N", 0.1667, 0.1667, 0.461], ["N", 0.3333, 0.5, 0.461], ["N", 0.5, 0.8333, 0.461], ["N", 0.5, 0.3333, 0.461], ["N", 0.6667, 0.6667, 0.461], ["N", 0.8333, 1.0, 0.461], ["N", 0.6667, 0.1667, 0.461], ["N", 0.8333, 0.5, 0.461], ["N", 0.0, 0.8333, 0.461], ["N", 1.0, 0.3333, 0.461], ["Ga", 0.1667, 0.6667, 0.4204], ["Ga", 0.3333, 1.0, 0.4204], ["Ga", 0.1667, 0.1667, 0.4204], ["Ga", 0.3333, 0.5, 0.4204], ["Ga", 0.5, 0.8333, 0.4204], ["Ga", 0.5, 0.3333, 0.4204], ["Ga", 0.6667, 0.6667, 0.4204], ["Ga", 0.8333, 1.0, 0.4204], ["Ga", 0.6667, 0.1667, 0.4204], ["Ga", 0.8333, 0.5, 0.4204], ["Ga", 0.0, 0.8333, 0.4204], ["Ga", 1.0, 0.3333, 0.4204], ["N", 0.0, 0.5, 0.4071], ["N", 0.1667, 0.8333, 0.4071], ["N", 0.0, 0.0, 0.4071], ["N", 0.1667, 0.3333, 0.4071], ["N", 0.3333, 0.6667, 0.4071], ["N", 0.3333, 0.1667, 0.4071], ["N", 0.5, 0.5, 0.4071], ["N", 0.6667, 0.8333, 0.4071], ["N", 0.5, 0.0, 0.4071], ["N", 0.6667, 0.3333, 0.4071], ["N", 0.8333, 0.6667, 0.4071], ["N", 0.8333, 0.1667, 0.4071], ["Ga", 0.0, 0.5, 0.3665], ["Ga", 0.1667, 0.8333, 0.3665], ["Ga", 0.0, 0.0, 0.3665], ["Ga", 0.1667, 0.3333, 0.3665], ["Ga", 0.3333, 0.6667, 0.3665], ["Ga", 0.3333, 0.1667, 0.3665], ["Ga", 0.5, 0.5, 0.3665], ["Ga", 0.6667, 0.8333, 0.3665], ["Ga", 0.5, 0.0, 0.3665], ["Ga", 0.6667, 0.3333, 0.3665], ["Ga", 0.8333, 0.6667, 0.3665], ["Ga", 0.8333, 0.1667, 0.3665], ["N", 0.1667, 0.6667, 0.3532], ["N", 0.3333, 1.0, 0.3532], ["N", 0.1667, 0.1667, 0.3532], ["N", 0.3333, 0.5, 0.3532], ["N", 0.5, 0.8333, 0.3532], ["N", 0.5, 0.3333, 0.3532], ["N", 0.6667, 0.6667, 0.3532], ["N", 0.8333, 1.0, 0.3532], ["N", 0.6667, 0.1667, 0.3532], ["N", 0.8333, 0.5, 0.3532], ["N", 0.0, 0.8333, 0.3532], ["N", 1.0, 0.3333, 0.3532], ["H", 0.3333, 1.0, 0.3321], ["H", 0.1667, 0.1667, 0.3321], ["H", 0.3333, 0.5, 0.3321], ["H", 0.5, 0.8333, 0.3321], ["H", 0.6667, 0.6667, 0.3321], ["H", 0.6667, 0.1667, 0.3321], ["H", 0.8333, 0.5, 0.3321], ["H", 0.0, 0.8333, 0.3321], ["H", 1.0, 0.3333, 0.3321], ["Ga", 0.9958, 0.4981, 0.0001], ["Ga", 0.1615, 0.8304, 0.9999], ["Ga", 0.9979, 0.9947, 0.9992], ["Ga", 0.1651, 0.3353, 0.9995], ["Ga", 0.3294, 0.6656, 0.0016], ["Ga", 0.3328, 0.1659, 0.0061], ["Ga", 0.4998, 0.5015, 0.9967], ["Ga", 0.6633, 0.8327, 0.9992], ["Ga", 0.4956, 0.998, 0.9999], ["Ga", 0.6703, 0.3309, 0.9997], ["Ga", 0.8322, 0.6637, 0.0009], ["Ga", 0.8315, 0.1639, 0.0004], ["N", 0.1623, 0.6637, 0.014], ["N", 0.3295, 0.9982, 0.0141], ["N", 0.1646, 0.1666, 0.0125], ["N", 0.3328, 0.4982, 0.0128], ["N", 0.4972, 0.8316, 0.0139], ["N", 0.5018, 0.3345, 0.0118], ["N", 0.6653, 0.6666, 0.0125], ["N", 0.833, 0.9972, 0.0128], ["N", 0.6645, 0.1617, 0.0137], ["N", 0.8315, 0.4974, 0.0144], ["N", 0.9982, 0.8331, 0.0139], ["N", 0.9975, 0.3312, 0.0134], ["Ga", 0.1658, 0.6659, 0.054], ["Ga", 0.333, 0.998, 0.0546], ["Ga", 0.1646, 0.1667, 0.0541], ["Ga", 0.3337, 0.4999, 0.0533], ["Ga", 0.5001, 0.8332, 0.0538], ["Ga", 0.5025, 0.336, 0.0537], ["Ga", 0.6665, 0.6671, 0.0531], ["Ga", 0.8328, 0.9992, 0.0534], ["Ga", 0.6666, 0.1659, 0.0538], ["Ga", 0.8338, 0.5, 0.0541], ["Ga", 0.9998, 0.8333, 0.0539], ["Ga", 0.9994, 0.3334, 0.0537], ["N", 0.0, 0.5, 0.0672], ["N", 0.1667, 0.8333, 0.0672], ["N", 0.0, 0.0, 0.0672], ["N", 0.1667, 0.3333, 0.0672], ["N", 0.3333, 0.6667, 0.0672], ["N", 0.3333, 0.1667, 0.0672], ["N", 0.5, 0.5, 0.0672], ["N", 0.6667, 0.8333, 0.0672], ["N", 0.5, 0.0, 0.0672], ["N", 0.6667, 0.3333, 0.0672], ["N", 0.8333, 0.6667, 0.0672], ["N", 0.8333, 0.1667, 0.0672], ["Ga", 0.0, 0.5, 0.1077], ["Ga", 0.1667, 0.8333, 0.1077], ["Ga", 0.0, 0.0, 0.1077], ["Ga", 0.1667, 0.3333, 0.1077], ["Ga", 0.3333, 0.6667, 0.1077], ["Ga", 0.3333, 0.1667, 0.1077], ["Ga", 0.5, 0.5, 0.1077], ["Ga", 0.6667, 0.8333, 0.1077], ["Ga", 0.5, 0.0, 0.1077], ["Ga", 0.6667, 0.3333, 0.1077], ["Ga", 0.8333, 0.6667, 0.1077], ["Ga", 0.8333, 0.1667, 0.1077], ["N", 0.1667, 0.6667, 0.121], ["N", 0.3333, 1.0, 0.121], ["N", 0.1667, 0.1667, 0.121], ["N", 0.3333, 0.5, 0.121], ["N", 0.5, 0.8333, 0.121], ["N", 0.5, 0.3333, 0.121], ["N", 0.6667, 0.6667, 0.121], ["N", 0.8333, 1.0, 0.121], ["N", 0.6667, 0.1667, 0.121], ["N", 0.8333, 0.5, 0.121], ["N", 0.0, 0.8333, 0.121], ["N", 1.0, 0.3333, 0.121], ["Ga", 0.1667, 0.6667, 0.1616], ["Ga", 0.3333, 1.0, 0.1616], ["Ga", 0.1667, 0.1667, 0.1616], ["Ga", 0.3333, 0.5, 0.1616], ["Ga", 0.5, 0.8333, 0.1616], ["Ga", 0.5, 0.3333, 0.1616], ["Ga", 0.6667, 0.6667, 0.1616], ["Ga", 0.8333, 1.0, 0.1616], ["Ga", 0.6667, 0.1667, 0.1616], ["Ga", 0.8333, 0.5, 0.1616], ["Ga", 0.0, 0.8333, 0.1616], ["Ga", 1.0, 0.3333, 0.1616], ["N", 0.0, 0.5, 0.1749], ["N", 0.1667, 0.8333, 0.1749], ["N", 0.0, 0.0, 0.1749], ["N", 0.1667, 0.3333, 0.1749], ["N", 0.3333, 0.6667, 0.1749], ["N", 0.3333, 0.1667, 0.1749], ["N", 0.5, 0.5, 0.1749], ["N", 0.6667, 0.8333, 0.1749], ["N", 0.5, 0.0, 0.1749], ["N", 0.6667, 0.3333, 0.1749], ["N", 0.8333, 0.6667, 0.1749], ["N", 0.8333, 0.1667, 0.1749], ["Ga", 0.0, 0.5, 0.2155], ["Ga", 0.1667, 0.8333, 0.2155], ["Ga", 0.0, 0.0, 0.2155], ["Ga", 0.1667, 0.3333, 0.2155], ["Ga", 0.3333, 0.6667, 0.2155], ["Ga", 0.3333, 0.1667, 0.2155], ["Ga", 0.5, 0.5, 0.2155], ["Ga", 0.6667, 0.8333, 0.2155], ["Ga", 0.5, 0.0, 0.2155], ["Ga", 0.6667, 0.3333, 0.2155], ["Ga", 0.8333, 0.6667, 0.2155], ["Ga", 0.8333, 0.1667, 0.2155], ["N", 0.1667, 0.6667, 0.2288], ["N", 0.3333, 1.0, 0.2288], ["N", 0.1667, 0.1667, 0.2288], ["N", 0.3333, 0.5, 0.2288], ["N", 0.5, 0.8333, 0.2288], ["N", 0.5, 0.3333, 0.2288], ["N", 0.6667, 0.6667, 0.2288], ["N", 0.8333, 1.0, 0.2288], ["N", 0.6667, 0.1667, 0.2288], ["N", 0.8333, 0.5, 0.2288], ["N", 0.0, 0.8333, 0.2288], ["N", 1.0, 0.3333, 0.2288], ["H", 0.3333, 1.0, 0.2499], ["H", 0.1667, 0.1667, 0.2499], ["H", 0.3333, 0.5, 0.2499], ["H", 0.5, 0.8333, 0.2499], ["H", 0.6667, 0.6667, 0.2499], ["H", 0.6667, 0.1667, 0.2499], ["H", 0.8333, 0.5, 0.2499], ["H", 0.0, 0.8333, 0.2499], ["H", 1.0, 0.3333, 0.2499], ["O", 0.4898, 0.8403, 0.9215], ["O", 0.8465, 0.8476, 0.6563], ["O", 0.8496, 0.6357, 0.7966], ["O", 0.6205, 0.5806, 0.6829], ["Ti", 0.1878, 0.2433, 0.7523], ["O", 0.1944, 0.409, 0.6203], ["B", 0.6404, 0.3142, 0.6401], ["O", 0.0349, 0.6803, 0.7505], ["N", 0.8323, 0.4827, 0.709], ["O", 0.7049, 0.3242, 0.9634], ["B", 0.0842, 0.4244, 0.7696], ["O", 0.5505, 0.2806, 0.7075], ["Ti", 0.6394, 0.9471, 0.6383], ["O", 0.2005, 0.0828, 0.6759], ["Ti", 0.995, 0.1937, 0.9406], ["O", 0.643, 0.8476, 0.9611], ["O", 0.0024, 0.9868, 0.6194], ["O", 0.331, 0.7628, 0.8727], ["Ti", 0.3062, 0.8192, 0.9434], ["B", 0.4001, 0.4876, 0.7974], ["O", 0.1513, 0.6622, 0.9216], ["O", 0.3838, 0.7682, 0.7706], ["N", 0.8173, 0.1241, 0.6243], ["N", 0.2874, 0.6505, 0.6243], ["N", 0.1626, 0.8158, 0.9616], ["O", 0.7022, 0.1568, 0.9177], ["O", 0.3161, 0.6653, 0.9627], ["O", 0.1201, 0.4408, 0.8729], ["B", 0.9979, 0.3447, 0.8859], ["N", 0.471, 0.9822, 0.9614], ["Ti", 0.8332, 0.2482, 0.7733], ["O", 0.1455, 0.3356, 0.961], ["B", 0.1571, 0.512, 0.6219], ["N", 0.2793, 0.9808, 0.7853], ["O", 0.8922, 0.0174, 0.7053], ["Ti", 0.588, 0.3439, 0.7473], ["O", 0.4552, 0.5865, 0.868], ["O", 0.513, 0.5535, 0.6235], ["O", 0.3116, 0.554, 0.9157], ["O", 0.8354, 0.1508, 0.9614], ["N", 0.3208, 0.356, 0.7836], ["B", 0.9163, 0.1722, 0.6435], ["O", 0.1109, 0.0761, 0.7776], ["O", 0.3077, 0.1946, 0.6183], ["O", 0.9025, 0.8202, 0.7253], ["O", 0.4209, 0.0975, 0.6621], ["O", 0.5294, 0.7496, 0.6601], ["Ti", 0.7002, 0.6672, 0.6497], ["N", 0.2079, 0.3306, 0.7143], ["B", 0.3131, 0.6287, 0.7773], ["B", 0.2665, 0.7668, 0.635], ["B", 0.4002, 0.2931, 0.7752], ["O", 0.3061, 0.8066, 0.6623], ["O", 0.1664, 0.7084, 0.8053], ["B", 0.9061, 0.8643, 0.6302], ["O", 0.2099, 0.5328, 0.7605], ["O", 0.6607, 0.5658, 0.8717], ["Ti", 0.1086, 0.1723, 0.6914], ["N", 0.745, 0.3214, 0.7504], ["B", 0.9577, 0.9573, 0.7204], ["O", 0.8761, 0.2594, 0.874], ["Ti", 0.8252, 0.3467, 0.9367], ["Ti", 0.9582, 0.6867, 0.7193], ["Ti", 0.6887, 0.6248, 0.7839], ["B", 0.6518, 0.0631, 0.8172], ["Ti", 0.6726, 0.1494, 0.8764], ["O", 0.8601, 0.6567, 0.9642], ["N", 0.9805, 0.4387, 0.7839], ["B", 0.5653, 0.5958, 0.8828], ["O", 0.3331, 0.5751, 0.6893], ["Ti", 0.3375, 0.8736, 0.8024], ["O", 0.9958, 0.4866, 0.9615], ["B", 0.7886, 0.3461, 0.7216], ["Ti", 0.3514, 0.2293, 0.653], ["Ti", 0.5641, 0.1417, 0.6876], ["Ti", 0.5952, 0.8783, 0.7655], ["Ti", 0.7343, 0.0302, 0.7164], ["O", 0.2055, 0.8267, 0.6206], ["N", 0.5684, 0.8462, 0.7232], ["O", 0.0146, 0.018, 0.9611], ["O", 0.7924, 0.5669, 0.654], ["Ti", 0.2981, 0.5897, 0.8782], ["O", 0.557, 0.3974, 0.9221], ["O", 0.6784, 0.7833, 0.7761], ["O", 0.6603, 0.0469, 0.8446], ["N", 0.7476, 0.0566, 0.7539], ["Ti", 0.2639, 0.9345, 0.6816], ["O", 0.8441, 0.7354, 0.6163], ["B", 0.9935, 0.9647, 0.9337], ["O", 0.6937, 0.2823, 0.6631], ["O", 0.5459, 0.3557, 0.6484], ["Ti", 0.9839, 0.687, 0.9382], ["N", 0.3099, 0.3707, 0.6677], ["O", 0.5211, 0.9741, 0.6191], ["O", 0.9811, 0.0581, 0.9164], ["O", 0.4006, 0.9615, 0.7053], ["O", 0.0407, 0.2859, 0.7622], ["O", 0.5565, 0.9575, 0.7998], ["O", 0.6856, 0.3127, 0.6152], ["O", 0.4804, 0.0076, 0.8823], ["Ti", 0.4615, 0.8014, 0.692], ["Ti", 0.6895, 0.4584, 0.6826], ["B", 0.5498, 0.509, 0.9325], ["O", 0.7428, 0.1894, 0.8051], ["Ti", 0.1502, 0.5067, 0.9369], ["N", 0.577, 0.6241, 0.9127], ["O", 0.7565, 0.2178, 0.708], ["O", 0.9997, 0.2081, 0.6639], ["O", 0.0996, 0.7927, 0.6955], ["O", 0.5362, 0.5331, 0.8056], ["Ti", 0.6146, 0.9907, 0.941], ["B", 0.1886, 0.0227, 0.7819], ["B", 0.3962, 0.9039, 0.8646], ["O", 0.9898, 0.8476, 0.9245], ["O", 0.3567, 0.5852, 0.8], ["O", 0.5214, 0.3001, 0.7833], ["O", 0.6162, 0.994, 0.678], ["O", 0.6492, 0.5303, 0.7508], ["N", 0.5021, 0.5314, 0.9589], ["N", 0.0071, 0.3407, 0.9175], ["B", 0.2889, 0.432, 0.6928], ["O", 0.0288, 0.4932, 0.6189], ["O", 0.6467, 0.2958, 0.8728], ["Ti", 0.4958, 0.681, 0.939], ["O", 0.3625, 0.2386, 0.748], ["Ti", 0.6876, 0.446, 0.8939], ["N", 0.8498, 0.5005, 0.9159], ["Ti", 0.382, 0.5552, 0.6475], ["Ti", 0.0032, 0.6186, 0.787], ["O", 0.0936, 0.0651, 0.7253], ["O", 0.3646, 0.9279, 0.8386], ["O", 0.6682, 0.8314, 0.617]]}, "definitions": "The barrier for holes is the channel's valence edge less the insulator's, and that for electrons is the insulator's conduction edge less the channel's. By our own rule, the glass's valence edge passes over one filled level for every 20 anions, which in oxides usually puts it 0.2 to 0.7 eV under the highest, and with nitrogen can put it further. Its conduction edge passes over up to as many empty levels that are spread over fewer than ten atoms.", "run_times": ["r²SCAN and HSE06 on the channel's crystal (4 atoms): 11 s on 16 vCPUs (Intel Xeon).", "melt, quench and vibrations of the glass with PET-MAD, 6 runs (119 atoms): 1,343 to 1,456 s each on 4 vCPUs (Intel Xeon).", "r²SCAN relaxation of the glass in the DFT code, 6 runs (119 atoms): 259 to 943 s each on 16 vCPUs (AMD EPYC, Intel Xeon).", "levels of the glass in the DFT code, once with HSE06 and twice with dielectric-dependent PBE0, 6 runs (119 atoms): 403 to 967 s each on 16 vCPUs (AMD EPYC, Intel Xeon).", "melt and quench of the insulator on the channel with PET-MAD, 10 runs (300 atoms): 793 to 1,787 s each on 16 vCPUs (AMD EPYC, Intel Xeon).", "r²SCAN relaxation of the stack in the DFT code, 10 runs (390 atoms): 435 to 872 s each on 16 vCPUs (AMD EPYC, Intel Xeon)."]}